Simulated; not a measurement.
{"formula": "Ba2CaOsN4", "space_group": "Pmmn", "property": "spin–orbit splittings at the band edges", "method": {"name": "r²SCAN with spin–orbit coupling", "program": "dft", "known_error": "In our tests on 11 semiconductors with no atom heavier than tellurium, r²SCAN's split-off energies were typically 5% under the measured ones (in Carrier and Wei, arXiv:cond-mat/0403409), while its gaps are usually too narrow, and its spin splittings have had only one test against measurement (Sakano et al., arXiv:1205.3005)."}, "notes": ["The bands, and so the gap, were made self-consistent with spin–orbit coupling, with no atom moved.", "The crystal has an inversion, which with time reversal keeps every level twofold, so no band's spins are split.", "Coordinates of k are in the reciprocal axes of the conventional cell."], "caution": "The crystal's structure or ground state is in some doubt; see the notes after the results.", "structure": {"origin_choice": 2, "cell": {"a": 6.028, "b": 7.776, "c": 6.492}, "sites": [["Ba", "4e", 0.25, 0.0117, 0.2234], ["Ca", "2a", 0.25, 0.25, 0.7676], ["Os", "2b", 0.25, 0.75, 0.7853], ["N", "4e", 0.25, 0.5501, 0.6501], ["N", "4f", 0.5297, 0.25, 0.9976]], "relaxed_in": "r²SCAN", "starting_structure": "a calculated one from the Alexandria database"}, "values": {"r²SCAN_gap_without_the_coupling_eV": 0.33, "r²SCAN_gap_with_the_coupling_eV": 0.37, "valence_top_at": "near k = (0.46, 0.46, 0.38)", "conduction_bottom_at": "near k = (0.17, 0, 0)", "valence_spin_splitting_meV": 0, "valence_spin_splitting_coefficient_α_eV_Å": 0, "conduction_spin_splitting_meV": 0, "conduction_spin_splitting_coefficient_α_eV_Å": 0}, "ground_state": {"method": "r²SCAN", "program": "dft", "energy_above_hull_meV_per_atom": 49, "magnetic_order": "none"}, "notes_on_the_results": {"notes": ["Without the coupling, neither edge is a threefold level that lies clear of the other bands, so no split-off energy is given.", "The remaining notes are on the crystal's structure and ground state.", "In r²SCAN, a gap as narrow as this crystal's is often half the real one, or less."]}, "run_times": {"this_property": ["r²SCAN+SOC single point with band energies (16 atoms, 54 k-points, with a search for the band edges over many further k-points): 34 s on 16 vCPUs (Intel Xeon)."]}}